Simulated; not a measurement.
{"property": "segregation of a dopant, solute or vacancy to a planar fault", "host": "Zr", "host_structure": "hcp", "fault": "I2 stacking fault on (0 0 0 1)", "guest": "In on a site of Zr", "series": ["Guests on sites of Zr at the I2 stacking fault on (0 0 0 1) in hcp Zr"], "definition": "A segregation energy is that of the cell with the guest at a site, less that with it at the reference, 11.6 Å from the fault's middle. A negative one means that the fault binds the guest.", "method": "r²SCAN, with plane waves and PAW, in a fixed periodic cell of 120 sites, in which the faults lie 26 Å apart and the guest 11.2 Å from its images. The learned potential PET-MAD, which knows no charge, relaxed 12 starts, with the guest or its neighbours pushed off each site. r²SCAN relaxed every atom, from each ideal site, keeping each start's symmetry. The plane waves faded out smoothly about a cutoff of 360 eV, with Gaussian smearing of 0.2 eV, and energies are taken to zero width. It was relaxed on 3×3×1 k-points, and its energy is on 6×6×2. The DFT code's search for lower electronic states ran on each final structure, on the coarser mesh, and included magnetic ones. PBEsol and RPBE repeated the main sites as single points on r²SCAN's structures, at 300 and 300 eV. The structures were scaled by 0.986 for PBEsol and 1.007 for RPBE, which brings the pure host to that functional's own volume. There is no spin–orbit coupling, and no vibration or temperature. Neighbours are listed out to 3.89 Å, or to 1.22 times the nearest one's distance if that is more.", "known_errors": "No segregation energy has been checked directly. The changes that they imply in an intrinsic fault's energy missed their check against four measured alloys of Cu and Ag, with 5 to 10% of solute: all fell, as measured, but the median error was 75% (8 mJ/m²), and the three of Cu fell too far. Wider or longer cells, or denser k-meshes, moved the energies of ten substitutional solutes in nonmagnetic elemental metals by 0.005 eV (5%) on average, and at most by 0.02. Larger cells weren't tried in compounds. A search with three times the starts and no symmetry changed one of 13 cases drawn at random, none of them an interstitial, by over 0.01 eV. That was Ni in TiN, by 0.06, which can leave its site in several directions. A metal's expansion is an estimate, corrected by the finer mesh's stress and a guessed stiffness, and can differ by 0.05 Å from its relaxed structure's.", "segregation_energy_on_the_site_nearest_the_fault's_middle_eV": {"r2SCAN": -0.279, "PBEsol": -0.168, "RPBE": -0.224}, "agreement": "The methods agree on the sign. They span 0.111, or 50% of their mean size.", "sites": [{"height_ang": -1.29, "segregation_energy_eV": {"r2SCAN": -0.279, "PBEsol": -0.168, "RPBE": -0.224}, "r2SCAN": {"without_the_guest": {"stacking": "cubic", "neighbours_ang": "6 Zr at 3.195, 6 Zr at 3.245"}, "neighbours_ang": "4 Zr at 3.179, 2 Zr at 3.184, 4 Zr at 3.217, 2 Zr at 3.221", "move_off_the_site_ang": 0.02, "segregation_on_the_coarser_mesh_eV": -0.351}}, {"height_ang": -3.88, "segregation_energy_eV": {"r2SCAN": -0.211, "PBEsol": -0.135, "RPBE": -0.165}, "r2SCAN": {"without_the_guest": {"stacking": "hexagonal", "neighbours_ang": "6 Zr at 3.195, 6 Zr at 3.245"}, "neighbours_ang": "3 Zr at 3.165, 3 Zr at 3.176, 6 Zr at 3.235", "move_off_the_site_ang": 0.02, "segregation_on_the_coarser_mesh_eV": -0.258}}, {"height_ang": -9.04, "segregation_energy_eV": {"r2SCAN": 0.02}, "r2SCAN": {"without_the_guest": {"stacking": "hexagonal", "neighbours_ang": "6 Zr at 3.185, 6 Zr at 3.245"}, "neighbours_ang": "6 Zr at 3.160, 6 Zr at 3.219", "move_off_the_site_ang": 0.01, "segregation_on_the_coarser_mesh_eV": 0.009}}, {"height_ang": -11.62, "role": "the reference", "stands_at_eV": 0.0, "r2SCAN": {"without_the_guest": {"stacking": "hexagonal", "neighbours_ang": "6 Zr at 3.187, 6 Zr at 3.245"}, "neighbours_ang": "6 Zr at 3.164, 6 Zr at 3.218", "move_off_the_site_ang": 0.0}}], "change_in_the_fault's_energy_for_each_percent_of_those_sites_mJ_per_m2": {"about": "It's an estimate for dilute guests spread at random, with no segregation. One part sums the energies on the 4 atomic planes of Zr nearest the fault, and is uncertain by about 1.4, from the reference alone. The other is from the clean fault's energies in the DFT code under biaxial strains of ±2%, as each per cent changes the lattice by −0.046%, taken as alike along all axes.", "r2SCAN": -17.6, "its_parts": {"from_the_sites": -17.2, "from_the_lattice": -0.4}}, "relaxation_volume_at_the_reference_from_the_cell's_pressure_r2SCAN_ang3": -3.3, "clean_fault_r2SCAN": {"energy_mJ_per_m2": 286, "expansion_along_the_normal_ang": 0.04, "volume_for_each_site_ang3": 23.54}, "perfect_crystal_r2SCAN": {"space_group": "P6_3/mmc (194)", "unstrained_cell_to_which_the_indices_refer": {"a_ang": 3.245, "b_ang": 3.245, "c_ang": 5.155, "alpha": 90.0, "beta": 90.0, "gamma": 120.0}, "bulk_modulus_at_fixed_shape_and_sites_GPa": 95}, "structures_r2SCAN": {"about": "The atoms are those nearest the guest, in Å from it, with z along the fault's normal.", "cell_ang": [[9.734, -5.62, 0.0], [0.0, 11.24, 0.0], [-1.622, -0.937, 25.819]], "at_a_height_of_-1.29_ang": ["In 0.000 0.000 0.000", "Zr 0.008 -1.864 2.573", "Zr -1.611 0.939 2.573", "Zr 1.591 -0.922 -2.595", "Zr -0.003 1.839 -2.595", "Zr 1.626 0.939 2.572", "Zr -1.597 -0.922 -2.595", "Zr 1.608 2.784 -0.018", "Zr 3.215 0.000 -0.018", "Zr -1.608 -2.788 -0.017", "Zr -3.219 0.002 -0.017", "Zr 1.607 -2.791 -0.018", "Zr -1.613 2.787 -0.018", "Zr -3.278 -1.892 2.606", "Zr 3.294 -1.891 2.603", "Zr 0.009 3.799 2.603", "Zr 3.280 1.893 -2.636", "Zr -0.001 -3.787 -2.638", "Zr -3.280 1.892 -2.638", "Zr 0.001 0.000 -5.155", "Zr -1.611 -0.930 5.158", "Zr 1.626 -0.931 5.156", "Zr 0.007 1.873 5.156", "Zr -1.621 -4.660 2.563", "Zr -4.846 0.926 2.563", "Zr 1.639 -4.660 2.564", "Zr -3.216 3.749 2.564", "Zr 4.846 -0.936 -2.598", "Zr 1.612 4.664 -2.598", "Zr 3.231 -3.734 -2.599"], "at_the_reference": ["In 0.000 0.000 0.000", "Zr 1.603 -0.926 2.565", "Zr 1.603 -0.926 -2.566", "Zr -0.001 1.852 2.565", "Zr 0.000 1.851 -2.566", "Zr -1.606 -0.927 2.565", "Zr -1.604 -0.926 -2.566", "Zr 1.641 2.767 -0.002", "Zr 3.217 0.037 -0.002", "Zr -1.576 -2.805 -0.002", "Zr 1.576 -2.806 -0.002", "Zr -3.217 0.038 -0.002", "Zr -1.642 2.768 -0.002", "Zr 3.277 1.892 2.601", "Zr -0.001 -3.784 2.600", "Zr 0.000 -3.783 -2.601", "Zr -3.277 1.891 2.600", "Zr -3.276 1.892 -2.601", "Zr 3.276 1.892 -2.602", "Zr -0.002 -0.001 5.108", "Zr 0.003 0.002 -5.117", "Zr -4.845 -0.918 2.576", "Zr -3.218 -3.736 2.576", "Zr 3.216 -3.737 2.577", "Zr 3.216 -3.737 -2.578", "Zr 4.843 -0.918 -2.578", "Zr -1.629 4.653 2.577", "Zr -1.628 4.653 -2.578", "Zr 1.627 4.653 -2.578", "Zr -4.838 -2.793 -0.003"]}, "run_times": ["r²SCAN relaxation of the perfect crystal, in the DFT code (2 atoms): 15 s on 8 vCPUs (AMD EPYC).", "r²SCAN relaxation of a fault, with single points of it and of the perfect crystal, in the DFT code (10 atoms): 122 s on 16 vCPUs (AMD EPYC).", "a search of a guest's sites and forms on the learned potential PET-MAD (120 atoms): 22 s on 16 vCPUs (AMD EPYC).", "r²SCAN runs of the wide cell without a guest, in the DFT code, 2 runs (120 atoms): 178 to 317 s each on 16 vCPUs (AMD EPYC 9755).", "r²SCAN relaxation and single point of a guest at one site, in the DFT code, 4 runs (120 atoms): 1,483 to 2,699 s each on 16 vCPUs (AMD EPYC 9755, Intel Xeon).", "PBEsol search for the perfect crystal's volume, in the DFT code (2 atoms): 27 s on 8 vCPUs (Intel Xeon).", "PBEsol single points on r²SCAN's structures, in the DFT code, 3 runs (120 atoms): 436 to 467 s each on 16 vCPUs (Intel Xeon 6975P-C).", "RPBE search for the perfect crystal's volume, in the DFT code (2 atoms): 25 s on 8 vCPUs (Intel Xeon).", "RPBE single points on r²SCAN's structures, in the DFT code, 3 runs (120 atoms): 460 to 553 s each on 16 vCPUs (AMD EPYC 9755, Intel Xeon 6975P-C)."]}